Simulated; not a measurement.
{"formula": "BaSrHfSnO6", "space_group": "F-43m", "property": "Bader charges", "method": {"name": "r²SCAN, with Bader's analysis of the density", "program": "our DFT code", "known_error": "In our tests on over 100 crystals, our DFT code's and VASP's mean charges of an element differed by 0.01 e in the median, and by about 0.3 e at most, in perchlorates, where our DFT code's match a calculation with all the electrons."}, "notes": ["A Bader charge is not an oxidation state: in a salt it's usually smaller, and in an alloy it also counts how the atoms share the space.", "Our own script averages the atoms' charges, and gives any maximum of the density on a bond between two like atoms of a non-metal or metalloid to those atoms.", "The values leave out spin–orbit coupling.", "The remaining notes are on the crystal's structure and ground state.", "The gap in r²SCAN is typically 20 to 30% too narrow, by our tests."], "values": {"mean_charges_e": {"Ba": 1.58, "Sr": 1.65, "Hf": 2.68, "Sn": 2.59, "O": -1.42}, "mean_basin_volumes_Å3": {"Ba": 21.6, "Sr": 17.3, "Hf": 9.6, "Sn": 9.4, "O": 13.7}}, "structure": {"cell": {"a": 8.242}, "sites": [["Ba", "4a", 0, 0, 0], ["Sr", "4b", 0.5, 0.5, 0.5], ["Hf", "4c", 0.25, 0.25, 0.25], ["Sn", "4d", 0.75, 0.75, 0.75], ["O", "24g", -0.0008, 0.25, 0.25]], "relaxed_in": "r²SCAN", "starting_structure": "a calculated one from the Materials Project"}, "ground_state": {"method": "r²SCAN", "program": "our DFT code", "energy_above_hull_meV_per_atom": 19, "magnetic_order": "none"}, "run_times": {"this_property": ["Our DFT code, r²SCAN single point with Bader charges (10 atoms, 7×7×7 k-mesh): 12 s on 4 vCPUs (AMD EPYC)."]}}